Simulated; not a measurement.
{"property": "capture of carriers at a defect's level", "host": "wurtzite AlN", "formula": "AlN", "space_group": "P6_3mc", "defect": "Ge on a site of Al next to a vacancy of Al", "symbol": "Ge_Al–v_Al", "level": "(-1/-2)", "series": ["Capture at the levels of Ge_Al–v_Al in wurtzite AlN", "Capture at the (-1/-2) level of Ge_Al in wurtzite AlN, alone and with a neighbouring defect", "Capture at the (-1/-2) level of v_Al in wurtzite AlN, alone and with a neighbouring defect"], "method": "Every value is calculated by DFT, and not measured, in our plane-wave PAW DFT code. Each is under its method's name: the screened hybrid HSE06; DD-r²SCAN, which is r²SCAN with a share of 1/ε∞ = 0.236 of unscreened exact exchange; the middle-range hybrid HISS; or plain r²SCAN, whose gap is too narrow. The cell has 160 sites, on r²SCAN's lattice, with one mean-value k-point and smooth cutoffs centred on 480 eV (HSE06 and HISS) and 510 eV (DD-r²SCAN and r²SCAN). Each charge's start came from a search of many sites, shapes and spins in r²SCAN and HSE06, on an earlier build. HSE06 relaxed those starts. To find two states that a downhill path joins, one charge's structure is then given the other charge and relaxed. Each method relaxed both states at those spins, and followed each along the line through the minima, with closed shells kept unpolarised. Lower electronic states were searched for at both minima's structures, and not at the other points. The points take a looser SCF tolerance than the default, which moved a test's energy by under 0.2 meV. Where the carrier leaves its orbital on the defect, the difference of the two curves is extended as a straight line. Levels have Kumagai and Oba's correction (Phys. Rev. B 89, 195205), and count from that method's own band edges. The ions beyond the cell are added, as a second vibration that a point charge displaces, to the relaxation energies, Huang–Rhys factors, light, barriers and cross-sections. Cross-sections follow Alkauskas, Yan and Van de Walle (Phys. Rev. B 90, 075202), on each method's anharmonic curves. All take HSE06's electron–phonon coupling with the bands within 26 meV of the edge, uncorrected for the cell's charge, and a point charge's Sommerfeld factor at HSE06's harmonic mean mass. That analysis is by our own code. There is no spin–orbit coupling, dispersion term, vibrational entropy or narrowing of the gap by vibrations.", "lab_check": {"result": "This kind missed most of the marks that were set before it was compared with measurements. Only its levels passed. The figures are HSE06's, mostly for Si, Ge and GaN, and no gate oxide or silicon nitride was checked.", "levels": "Passed in HSE06 and DD-r²SCAN, and missed in the other two. 55 of 57 were found, and missed by 0.13 eV on average (10% of the gap), and by up to 0.67. DD-r²SCAN's missed by 0.13, HISS's by 0.18 and r²SCAN's by 0.28. Differences within a host missed by 0.14 eV, which is 90% of their mean size, though those over 0.2 eV had the right sign in 93% of pairs. The only three in oxides (Ga₂O₃ and ZnO) were all about 0.4 eV too shallow (34 to 71% of their depth). HSE06's gaps of GaN and AlN are 8% too narrow, and the other hybrids' 5 to 16% too wide. Oxides' gaps may be further off.", "relaxation_energies": "Missed. 20 were too large by 0.17 eV on average (53% of the measured mean), as an offset and not a factor, and the other hybrids' were larger still. In GaN about 0.07 eV of that comes from how the measured ones are defined. Changes within a host were good to 28%, and those over 0.1 eV had the right sign in 96% of pairs. Ten phonon energies were 37% too low, largely as they leave out the ions beyond the cell.", "light": "Missed. All 16 energies were too low, by 0.45 eV on average (17%; DD-r²SCAN's missed by 12% and HISS's by 11%) and by up to 1.3 in ZnO, though changes over 0.2 eV within a host all had the right sign. Ten widths in GaN were within 11% on average, but their order was unreliable.", "cross_sections": "Missed badly. 30 of 44 got a value. The 16 that release under three times their relaxation energy were off by a median factor of 10, and by up to 10⁵. The other 14 were off by a median factor of about 6,000, and by up to 10¹⁰ or more, nearly all too low, as were all 7 at attractive centres.", "barriers": "Missed. The cross-sections' own had a value for only 11, which missed by 0.02 eV on average, or as much as their size. Of the 16 classical barriers on the curves, 8 were under 0.1 eV, and the rest were 0.12 to 2.3 eV. So a high barrier or a small cross-section here doesn't show that the real capture is slow."}, "known_error": "A random sample, of 69 levels of 25 defects, was repeated in HSE06 in a cell about twice as large, at one k-point. In gaps over 2 eV the levels moved by 0.3% of the gap on average, the relaxation energies by 1.5% of their mean and the barriers by 5% of theirs. In narrower gaps those were 1.3%, 7% and 27%, the last mostly in a few cases. Cross-sections typically moved under twofold, but at worst by over 10⁵ (in Ge). By the later, fuller set of those repeats, about one in nine distances between the minima, and one in seven Huang–Rhys factors, moved by 10% or more. Searching 26 crossings in all coordinates changed their barriers by about 20% of their mean, and lowered 5 by over 0.1 eV. In a small cell, VASP's HSE06 repeated 172 sums of the two relaxation energies to 0.3% of their mean in the wider gaps, and to 0.5% in the narrower. In one more it ended in another electronic state, and was 55% higher. A barrier that rests on an extended curve is rough. Searching 61 defects again, with three times the random moves, found a lower state at 7 of their 183 stable charges (4%).", "definitions": "Q is the mass-weighted distance along the straight line from the higher charge's minimum (x = 0) to the lower's (x = 1). A charge's relaxation energy is its energy at the other's structure above its own minimum. Its phonon energy is from the cell's curvature along Q about that minimum, and its Huang–Rhys factor counts the phonons in its relaxation. A barrier on the curves is the least classical energy at which the two states meet, with the carrier at its band's edge. Tunnelling or a crossing off the line can make a real activation energy far lower, and a repulsive centre's field adds to it. Marcus's is (released − λ)²/4λ, for the mean relaxation energy λ, where the two are within twofold. A capture is inverted if it releases more than the final charge's relaxation energy. Light's energies are vertical ones, between the level and that band's edge. They're given where they lie in the gap and both charges keep the carrier on the defect, and don't show that it glows. A width is at half height, for a Gaussian. It takes one vibration along the line for all those in the cell, and so is narrower than they would give wherever soft and stiff ones both take part. A cross-section is for direct capture by many phonons alone, into one final structure, and is the coefficient over √(3kT/m), with the density-of-states mass. It leaves out capture through excited or hydrogen-like states, other vibrations, Auger capture and light, so a real one can be far larger. The carrier is taken to be in its band, though many oxides trap holes by themselves. A host's atom between the sites, with an empty site beside it, has sometimes just swung aside by about 1 Å, with its bonds whole. A small v is a vacancy.", "notes_with_values_in_HSE06_unless_they_name_another_method": ["Some of these results are doubtful; see the notes after them."], "band_gap_eV": {"HSE06": 5.59, "DD-r²SCAN": 6.65, "HISS": 6.62, "r²SCAN": 4.91}, "level_above_valence_band_eV": {"HSE06": 2.37, "DD-r²SCAN": 2.95, "HISS": 2.9, "r²SCAN": 1.9}, "distance_between_the_minima_u½Å": {"HSE06": 1.32, "DD-r²SCAN": 1.32, "HISS": 1.31, "r²SCAN": 1.18}, "longest_move_of_an_atom_Å": {"HSE06": 0.13, "DD-r²SCAN": 0.13, "HISS": 0.13, "r²SCAN": 0.13}, "part_of_each_relaxation_energy_from_ions_beyond_the_cell_eV": 0.2, "states": [{"charge": -1, "net_spin_μB": 1, "structure_in_HSE06": "One Ge lies on a 4-fold site of Al, with 4 N at 1.78 to 1.90 Å. A 4-fold site of Al is empty, 3.02 Å from the Ge.", "relaxation_energy_eV": {"HSE06": 0.68, "DD-r²SCAN": 0.83, "HISS": 0.9, "r²SCAN": 0.49}, "phonon_energy_meV": {"HSE06": 52, "DD-r²SCAN": 55, "HISS": 58, "r²SCAN": 47}, "Huang_Rhys_factor": {"HSE06": 11.0, "DD-r²SCAN": 13.0, "HISS": 14.0, "r²SCAN": 8.1}}, {"charge": -2, "net_spin_μB": 0, "structure_in_HSE06": "One Ge lies on a 4-fold site of Al, with 4 N at 1.78 to 1.91 Å. A 4-fold site of Al is empty, 3.00 Å from the Ge.", "relaxation_energy_eV": {"HSE06": 0.83, "DD-r²SCAN": 0.89, "HISS": 0.94, "r²SCAN": 0.67}, "phonon_energy_meV": {"HSE06": 57, "DD-r²SCAN": 59, "HISS": 62, "r²SCAN": 54}, "Huang_Rhys_factor": {"HSE06": 13.0, "DD-r²SCAN": 13.0, "HISS": 14.0, "r²SCAN": 11.0}}], "electron_capture": {"reaction": "Ge_Al–v_Al(-1) + e⁻ → Ge_Al–v_Al(-2)", "centre": "repulsive", "energy_released_eV": {"HSE06": 3.22, "DD-r²SCAN": 3.7, "HISS": 3.72, "r²SCAN": 3.01}, "Marcus's_barrier_eV": {"HSE06": 1.99, "DD-r²SCAN": 2.34, "HISS": 2.14, "r²SCAN": "over 2.5"}, "emitted_light_eV": {"HSE06": 2.38, "DD-r²SCAN": 2.8, "HISS": 2.79, "r²SCAN": 2.33}, "its_width_at_0_K_eV": {"HSE06": 0.57, "DD-r²SCAN": 0.59, "HISS": 0.6, "r²SCAN": 0.53}, "absorbed_light_that_frees_the_carrier_eV": {"HSE06": 3.9, "DD-r²SCAN": 4.53, "HISS": 4.62, "r²SCAN": 3.5}, "doubts_on_the_cross_section": "In HSE06 the capture releases over three times its relaxation energy, where one vibration gives far too little, and other routes usually take over.", "direct_multiphonon_cross_section_at_300_K_cm²": {"HSE06": "under 1e-24", "DD-r²SCAN": "under 1e-24", "HISS": "under 1e-24", "r²SCAN": "under 1e-24"}, "in_HSE06": {"coupling_eV_per_u½Å": 0.0046, "coupling_taken_at": "Ge_Al–v_Al(-1)", "Sommerfeld_factor_at_300_K": 0.0077}}, "hole_capture": {"reaction": "Ge_Al–v_Al(-2) + h⁺ → Ge_Al–v_Al(-1)", "centre": "attractive", "energy_released_eV": {"HSE06": 2.37, "DD-r²SCAN": 2.95, "HISS": 2.9, "r²SCAN": 1.9}, "barrier_rests_on_an_extended_curve_in": "HSE06, DD-r²SCAN, HISS and r²SCAN", "barrier_on_the_curves_eV": {"HSE06": "0.9 to 2.0, by where the extension begins"}, "Marcus's_barrier_eV": {"HSE06": 0.86, "DD-r²SCAN": 1.27, "HISS": 1.06, "r²SCAN": 0.74}, "emitted_light_eV": {"HSE06": 1.69, "DD-r²SCAN": 2.12, "HISS": 1.99, "r²SCAN": 1.4}, "its_width_at_0_K_eV": {"DD-r²SCAN": 0.51, "HISS": 0.58, "r²SCAN": 0.41}, "absorbed_light_that_frees_the_carrier_eV": {"HSE06": 3.21, "DD-r²SCAN": 3.84, "HISS": 3.83, "r²SCAN": 2.57}, "doubts_on_the_cross_section": "An attractive centre often captures much faster through its hydrogen-like states.", "direct_multiphonon_cross_section_at_300_K_cm²": {"DD-r²SCAN": 2.2e-23, "HISS": 3.9e-21, "r²SCAN": 6.5e-20}, "its_range_among_the_hybrids_in_decades": 2.2, "in_HSE06": {"coupling_eV_per_u½Å": 0.032, "coupling_taken_at": "Ge_Al–v_Al(-1)", "Sommerfeld_factor_at_300_K": 32.0}}, "agreement_between_methods": {"the_level_lies": {"in the gap's lower half": "HSE06, DD-r²SCAN, HISS and r²SCAN"}, "the_lower_barrier_on_the_curves_is": {"the hole's": "DD-r²SCAN, HISS and r²SCAN"}, "the_electron's_capture_is": {"inverted": "HSE06, DD-r²SCAN, HISS and r²SCAN"}, "the_hole's_capture_is": {"inverted": "HSE06, DD-r²SCAN, HISS and r²SCAN"}, "range_of_λ_among_the_hybrids_as_percent_of_its_mean": 19}, "atoms_in_HSE06": {"orbital_that_takes_the_carrier": "By Löwdin's projections at x = 0.5 and one k-point, which can make like atoms differ, it has 68% on N6 (mostly p) and 6% on N5 (mostly p), and 3% on the half of the atoms that is furthest from the defect.", "bonds_and_near_distances_that_change_most_Å_from_-1_to_-2": ["N7–N5 3.461 → 3.577", "N1–N7 3.478 → 3.593", "Al1–N6 1.878 → 1.788", "Al3–N6 1.868 → 1.784", "Al2–N6 1.868 → 1.787", "Al4–N9 1.980 → 2.044", "N6–N7 3.521 → 3.581", "Al1–N2 1.894 → 1.940", "Al3–N8 1.875 → 1.912"], "shortest_distances_between_a_vacancy's_neighbours_Å": ["N–N 3.42 → 3.45 (3.11 in the perfect crystal)", "N–N 3.46 → 3.46 (3.11 in the perfect crystal)", "N–N 3.48 → 3.46 (3.11 in the perfect crystal)", "N–N 3.46 → 3.58 (3.07 in the perfect crystal)", "N–N 3.48 → 3.59 (3.07 in the perfect crystal)", "N–N 3.52 → 3.58 (3.07 in the perfect crystal)"], "columns": "atom | place at x = 0, in Å from the defect's middle | move to x = 1, in Å | moments at x = 0 and 1, in μB | Bader charges likewise", "nearest_atoms": ["Ge1 | -0.78 0.45 -1.21 | 0.01 -0.01 0.01 | 0.00 0.00 | 2.12 2.11", "N1 | -0.94 0.53 0.56 | -0.02 0.02 0.00 | 0.01 0.00 | -2.09 -2.09", "N2 | 0.75 -0.43 -1.87 | 0.00 -0.01 0.01 | 0.01 0.00 | -2.22 -2.21", "N3 | -0.77 2.22 -1.88 | 0.00 0.00 0.00 | 0.00 0.00 | -2.24 -2.24", "N4 | -2.31 -0.45 -1.89 | 0.00 0.00 0.00 | 0.00 0.00 | -2.24 -2.24", "N5 | 2.48 0.52 0.58 | 0.02 0.03 0.00 | 0.03 0.00 | -2.40 -2.41", "N6 | 0.78 -2.50 0.54 | 0.00 0.05 0.04 | 0.71 0.00 | -1.76 -2.41", "N7 | 0.77 -0.47 3.42 | 0.00 0.02 0.13 | 0.02 0.00 | -2.41 -2.44", "Al1 | 0.78 -2.24 -1.32 | 0.00 -0.02 0.12 | 0.03 0.00 | 2.48 2.48", "Al2 | 2.38 -3.14 1.25 | -0.08 0.02 -0.04 | 0.03 0.00 | 2.48 2.48", "Al3 | -0.82 -3.15 1.25 | 0.07 0.01 -0.04 | 0.03 0.00 | 2.48 2.48", "N8 | -2.34 -2.24 0.62 | 0.00 -0.01 0.00 | 0.00 0.00 | -2.49 -2.49", "Al4 | 0.78 -0.45 6.07 | 0.00 0.00 -0.09 | 0.00 0.00 | 2.49 2.49", "N9 | 0.78 -0.45 8.05 | 0.00 0.00 -0.03 | 0.00 0.00 | -2.48 -2.47"]}, "curves_in_HSE06": {"columns": "x | Q in u½Å | the cell's energy in eV above its own minimum, of Ge_Al–v_Al(-1) | of Ge_Al–v_Al(-2). Brackets mark a point that the curve leaves out, as one charge's electrons are changing their state there or before it, and a dash one that wasn't obtained.", "points": ["-2.16 | -2.85 | 2.594 | 5.737", "-1.58 | -2.08 | 1.395 | 3.915", "-1.03 | -1.35 | 0.598 | 2.487", "-0.50 | -0.66 | 0.142 | 1.395", "0.00 | 0.00 | 0.000 | 0.635", "0.25 | 0.33 | 0.035 | 0.361", "0.50 | 0.66 | 0.139 | 0.163", "0.75 | 0.99 | 0.301 | 0.041", "1.00 | 1.32 | (0.483) | 0.000", "1.93 | 2.54 | – | 0.611", "2.39 | 3.15 | – | 1.414", "2.86 | 3.77 | – | 2.619"]}, "host_crystal": {"primitive_cell_Å": ["3.1071 0.0000 0.0000", "-1.5536 2.6908 0.0000", "0.0000 0.0000 4.9789"], "supercell_matrix": [[-4, 0, 0], [1, -2, 2], [2, 5, 0]], "nearest_image_Å": 12.4, "means_over_directions_in_r²SCAN": {"optical_permittivity": 4.24, "static_permittivity": 8.23, "mean_longitudinal_optical_phonon_meV": 113}, "masses_of_one_band_and_valley_in_HSE06": {"electron": {"density_of_states": 0.3, "harmonic_mean": 0.3}, "hole": {"density_of_states": 1.6, "harmonic_mean": 0.64}}}, "notes_on_the_results": {"notes_with_values_in_HSE06_unless_they_name_another_method": ["In HSE06 the range of the hole's barrier includes an extension from a point at which two orbitals seem to mix, which tends to be too high.", "In HSE06 the carrier changes its orbital on the defect between the minima. The curves keep to one orbital, so barriers beyond that change are less sure."]}, "run_times": ["HSE06 relaxation and search for lower electronic states in our DFT code, 3 runs (159 atoms): 17 to 25 s each on one H100.", "HSE06 in our DFT code: both charges' relaxations, the points of both curves, and the searches for lower electronic states (159 atoms): 122 s on one H100.", "HSE06 relaxation of the perfect supercell, and band edges in the primitive cell, in our DFT code (160 atoms): 16 s on one H200.", "HSE06 electron–phonon couplings with the band edges in our DFT code (159 atoms): 81 s on one H100.", "DD-r²SCAN in our DFT code: both charges' relaxations, the points of both curves, and the searches for lower electronic states (159 atoms): 165 s on one H100.", "DD-r²SCAN relaxation of the perfect supercell, and band edges in the primitive cell, in our DFT code (160 atoms): 17 s on one H200.", "HISS in our DFT code: both charges' relaxations, the points of both curves, and the searches for lower electronic states (159 atoms): 170 s on one H100.", "HISS relaxation of the perfect supercell, and band edges in the primitive cell, in our DFT code (160 atoms): 34 s on one H200.", "r²SCAN in our DFT code: both charges' relaxations, the points of both curves, and the searches for lower electronic states (159 atoms): 434 s on 32 vCPUs (Intel Xeon 6975P-C).", "r²SCAN relaxation of the perfect supercell, and band edges in the primitive cell, in our DFT code (160 atoms): 12 s on one H200."]}